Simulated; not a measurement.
{"formula": "CrPdAl2", "space_group": "P4/mmm", "property": "Bader charges", "method": {"name": "r²SCAN, with Bader's analysis of the density", "program": "our DFT code", "known_error": "In our tests on over 100 crystals, our DFT code's and VASP's mean charges of an element differed by 0.01 e in the median, and by about 0.3 e at most, in perchlorates, where our DFT code's match a calculation with all the electrons."}, "notes": ["A Bader charge is not an oxidation state: in a salt it's usually smaller, and in an alloy it also counts how the atoms share the space.", "Our own script averages the atoms' charges, and gives any maximum of the density on a bond between two like atoms of a non-metal or metalloid to those atoms.", "Electrons between the atoms, as in an electride, count as an atom's unless the density has a maximum there.", "The remaining notes are on the crystal's structure and ground state.", "r²SCAN puts the magnetic metals Cr, Fe and Co too low in energy beside many of their compounds, so one that has been made can seem unstable, most of all where that element is among its competing phases.", "r²SCAN can give a metal moments that are too large, or that the real one lacks, and can choose the wrong order."], "values": {"mean_charges_e": {"Cr": -0.28, "Pd": -1.94, "Al": 1.11}, "mean_basin_volumes_Å3": {"Cr": 15.5, "Pd": 22.5, "Al": 9.7}}, "structure": {"cell": {"a": 4.372, "c": 3.004}, "sites": [["Cr", "1a", 0, 0, 0], ["Pd", "1c", 0.5, 0.5, 0], ["Al", "2e", 0, 0.5, 0.5]], "relaxed_in": "r²SCAN", "starting_structure": "a calculated one from the Alexandria database"}, "ground_state": {"method": "r²SCAN", "program": "our DFT code", "energy_above_hull_meV_per_atom": 77, "magnetic_order": "antiferromagnetic"}, "run_times": {"this_property": ["Our DFT code, r²SCAN single point with Bader charges (8 atoms, 768 k-points, spin-polarised): 73 s on 4 vCPUs (Intel Xeon)."]}}